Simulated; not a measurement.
{"formula": "SrNiPuO6", "space_group": "C2/c", "property": "band gap", "method": {"name": "HSE06, without phonons or spin–orbit coupling", "program": "dft", "known_error": "We have no test on such magnets, and in our tests on four magnetic dioxides of actinides HSE06 missed the measured gap by 0.3 eV on average."}, "notes": ["Whether the gap is direct is judged in the zone of the magnetic cell, which is 4 times as large as the crystal's primitive cell and folds its bands.", "Spin–orbit coupling, which is left out, splits a partly filled f shell, and may change this gap markedly.", "The remaining notes are on the crystal's structure and ground state.", "A partly filled 5f shell has several states in r²SCAN, and a calculation can end in one that is up to 0.1 eV per atom above the lowest, with another gap and another ranking of the magnetic orders. An order of the 5f electrons can distort a crystal far more here than it really does: in our tests it strained a cubic one by 3.5%.", "r²SCAN puts the filled 5f levels of plutonium too high and the empty ones too low, so the real gap may be much wider than r²SCAN's, as it was by 1.5 to 2 eV in our tests of three dioxides.", "r²SCAN+U can choose the wrong magnetic order, or give one to a crystal that really has none."], "caution": "The crystal's structure or ground state is in some doubt; see the notes after the results.", "values": {"band_gap_eV": 2.4, "gap_type": "indirect, but nearly direct", "least_direct_gap_eV": 2.41, "band_gap_with_spin_orbit_eV": null, "sizes_of_the_largest_moments_within_atomic_spheres_μB": {"Pu": 1.29, "Ni": 0.89, "O": 0.18}}, "structure": {"cell": {"a": 5.314, "b": 8.786, "c": 10.967, "beta": 92.01}, "sites": [["Sr", "4a", 0, 0, 0], ["Ni", "4e", 0, 0.3233, 0.25], ["Pu", "4e", 0, 0.6591, 0.25], ["O", "8f", 0.1279, 0.484, 0.351], ["O", "8f", 0.1698, 0.193, 0.855], ["O", "8f", 0.173, 0.1761, 0.3454]], "relaxed_in": "r²SCAN+U (U = 2.4 eV on Ni)", "starting_structure": "a calculated one from the Alexandria database"}, "ground_state": {"method": "r²SCAN+U", "program": "dft", "energy_above_hull_meV_per_atom": 97, "band_gap_eV": 1.07, "band_gap_with_spin_orbit_eV": 0.93, "magnetic_order": "antiferromagnetic"}, "notes_on_the_results": {"notes": ["HSE06 with spin–orbit coupling isn't set up here for magnets. The change that the coupling makes in r²SCAN+U would leave a gap of 2.26 eV, but what it does to this partly filled shell there needn't hold in HSE06.", "The remaining notes are on the crystal's structure and ground state.", "The crystal's relaxation began in space group P-31c with 18 atoms in the primitive cell, and didn't keep that symmetry.", "The ground state's moments on plutonium are the spins alone, without the orbital moments that spin–orbit coupling brings. The real moments on plutonium, and their order, may be quite different, or they may vanish.", "Against the structure on which the magnetic orders were first compared, the lowest one's relaxation strains the crystal by up to 3.4% and shifts atoms by up to 0.14 Å.", "The ground state's band edges weren't searched for again with spin–orbit coupling, so its gap with that may be too wide."]}, "run_times": {"this_property": ["HSE06 single point with band energies, 2 runs (72 atoms, 4 k-points, bands at 1 k-point, spin-polarised): 26 to 35 min each on 32 vCPUs (Intel Xeon).", "PBEsol+U single point, 2 runs (72 atoms, 4 k-points, spin-polarised): 2.8 to 6.8 min each on 4 vCPUs (Intel Xeon).", "PBEsol+U search for the lowest filling of the orbitals (72 atoms, 4 k-points, spin-polarised, light settings): 9.7 min on 4 vCPUs (Intel Xeon).", "Together these used 33 vCPU-hours."]}}